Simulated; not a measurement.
{"formula": "La2Mo2N5", "space_group": "P4/mmm", "property": "electric field gradients and quadrupole couplings", "method": {"name": "r²SCAN", "program": "dft", "known_error": "In our tests on 74 crystals, 83 quadrupole couplings of various elements lay typically 10% from the measured ones, and within 25% four times in five, though small ones can be far off."}, "notes": ["The gradients are for atoms at rest. Vzz is the tensor's principal value of largest size. A coupling is the size of eQVzz/h, for the isotope's tabulated quadrupole moment Q (Stone, IAEA, INDC(NDS)-0833, 2021). A site's number counts its element's sites in the structure's order."], "caution": "Some of these results are doubtful; see the notes after them.", "values": {"sites": {"La1": {"Vzz_1e21_V_per_m2": -2.2, "asymmetry": 0.0, "isotope": "139La", "quadrupole_coupling_size_MHz": 10.9, "highest_NQR_line_MHz": 2.34}, "La2": {"Vzz_1e21_V_per_m2": -2.3, "asymmetry": 0.0, "isotope": "139La", "quadrupole_coupling_size_MHz": 11.4, "highest_NQR_line_MHz": 2.45}, "Mo": {"Vzz_1e21_V_per_m2": 14.3, "asymmetry": 0.0, "isotope": "95Mo", "quadrupole_coupling_size_MHz": 7.59, "highest_NQR_line_MHz": 2.28}, "N1": {"Vzz_1e21_V_per_m2": -0.29, "asymmetry": 0.0, "Vzz_axis": "along c (towards a neighbouring Mo)", "isotope": "14N", "quadrupole_coupling_size_MHz": 0.141, "highest_NQR_line_MHz": 0.106}, "N2": {"Vzz_1e21_V_per_m2": 2.8, "asymmetry": 0.41, "Vzz_axis": "along c", "isotope": "14N", "quadrupole_coupling_size_MHz": 1.38, "highest_NQR_line_MHz": 1.18}}}, "structure": {"cell": {"a": 4.016, "c": 7.573}, "sites": [["La", "1a", 0, 0, 0], ["La", "1b", 0, 0, 0.5], ["Mo", "2h", 0.5, 0.5, 0.2507], ["N", "1c", 0.5, 0.5, 0], ["N", "4i", 0, 0.5, 0.2721]], "relaxed_in": "r²SCAN", "starting_structure": "a calculated one from the Alexandria database"}, "ground_state": {"method": "r²SCAN", "program": "dft", "energy_above_hull_meV_per_atom": 33, "magnetic_order": "none"}, "notes_on_the_results": {"notes": ["By Löwdin's projections, N1's p orbital along the axis of Vzz holds 1.31 electrons, and the two across it 1.36 each on average; N2's p orbital along the axis of Vzz holds 1.32 electrons, and the two across it 1.40 each on average. These counts move charge from anions to cations, so they compare only between sites with like neighbours, and to about 0.03 electron. In our tests an imbalance of under 0.2 electron followed the gradient poorly.", "At La1, La2 and Mo, a coarser mesh of k-points may change the gradient by up to a quarter, or by 0.04 × 10²¹ V/m² where it is small."]}, "run_times": {"this_property": ["r²SCAN single point with electric field gradients (9 atoms, 3,150 k-points): 12 s on 16 vCPUs (AMD EPYC).", "r²SCAN single point with electric field gradients (9 atoms, 1,452 k-points): 20 s on 4 vCPUs (AMD EPYC).", "r²SCAN single point (9 atoms, 720 k-points): 16 s on 4 vCPUs (AMD EPYC).", "Together these used 5.6 vCPU-minutes."]}}